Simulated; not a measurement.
{"formula": "AlF3", "space_group": "Pm-3m", "property": "band gap", "method": {"name": "HSE06, without phonons or spin–orbit coupling, but for the values that name the coupling", "program": "dft"}, "notes": ["The remaining notes are on the crystal's structure and ground state.", "A real form can lie above another if it is made at high pressure or temperature. DFT can also misrank two forms, as r²SCAN puts rutile above anatase, and hcp Co above bcc."], "values": {"band_gap_eV": 10.12, "gap_type": "indirect", "valence_top_at": "R", "conduction_bottom_at": "Γ", "least_direct_gap_eV": 10.95, "least_direct_gap_at": "Γ", "band_gap_with_spin_orbit_eV": 10.11}, "measured": ["Measured on AlF3 (R-3c): band gap 11.0 eV (approximate value)."], "structure": {"cell": {"a": 3.596}, "sites": [["Al", "1a", 0, 0, 0], ["F", "3d", 0.5, 0, 0]], "relaxed_in": "r²SCAN", "starting_structure": "a calculated one from the Materials Project"}, "ground_state": {"method": "r²SCAN", "program": "dft", "energy_above_hull_meV_per_atom": 10, "band_gap_eV": 8.66, "magnetic_order": "none"}, "notes_on_the_results": {"notes": ["The gap with spin–orbit coupling is HSE06's, less the 0.01 eV that the coupling takes from the gap in r²SCAN on this structure.", "The remaining notes are on the crystal's structure and ground state.", "The crystal lies 10 meV per atom above another structure of this formula, a measured one (COD 1000467) in space group R-3c."], "on_the_method": {"known_error": "In our tests on 19 halides to which it gave over 6 eV, HSE06 was 2 eV narrower than the measured gap on average."}}, "run_times": {"this_property": ["HSE06 single point with band energies (4 atoms, 108 k-points, bands at 1 k-point): 4 s on 16 vCPUs (AMD EPYC).", "r²SCAN+SOC single point with band energies (4 atoms, 256 k-points, with a search for the band edges over many further k-points): 4 s on 4 vCPUs (AMD EPYC).", "Together these used 80 vCPU-seconds.", "Of these, the runs added for a study of the band edges with spin–orbit coupling (methods run: r²SCAN+SOC) used 16 vCPU-seconds.", "A calculation may also rest on runs that weren't added for it."]}}